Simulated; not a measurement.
{"formula": "Cu3GaF8", "space_group": "P2_1", "property": "electric field gradients and quadrupole couplings", "method": {"name": "r²SCAN+U (U = 3 eV on Cu)", "program": "dft", "known_error": "In our tests on 74 crystals, none a known magnet or with a U, 83 quadrupole couplings lay typically 10% from the measured ones, but small ones can be far off, and in four salts with nearly degenerate d orbitals Fe's Mössbauer splittings were mostly 1.6 to 3 times too large."}, "notes": ["The gradients are for atoms at rest. Vzz is the tensor's principal value of largest size. A coupling is the size of eQVzz/h, for the isotope's tabulated quadrupole moment Q (Stone, IAEA, INDC(NDS)-0833, 2021). A site's number counts its element's sites in the structure's order.", "The gradients are those of the magnetic state, whose order, uneven filling of the orbitals or slight distortion can give a site a gradient or an asymmetry that the structure's symmetry forbids. Where it makes a site's atoms differ, the largest is given. An NQR line leaves out the hyperfine field of that order, which would split it.", "The remaining notes are on the crystal's structure and ground state.", "In our tests on five chlorides and bromides, the gap in r²SCAN with a U was up to 1.5 eV too narrow. We have tested no fluoride, whose gap may be several eV too narrow.", "r²SCAN+U can choose the wrong magnetic order, or give one to a crystal that really has none.", "With a U, an order of the d orbitals can distort a crystal far more than it really does."], "caution": "Some of these results are doubtful; see the notes after them.", "values": {"sites": {"Cu1": {"Vzz_1e21_V_per_m2": 3.14, "asymmetry": 0.24, "Vzz_axis": "towards a neighbouring F", "isotope": "63Cu", "quadrupole_coupling_size_MHz": 16.7, "highest_NQR_line_MHz": 8.45}, "Cu2": {"Vzz_1e21_V_per_m2": -20.5, "asymmetry": 0.75, "Vzz_axis": "at 89° to its shortest bond (to F)", "isotope": "63Cu", "quadrupole_coupling_size_MHz": 109, "highest_NQR_line_MHz": 59.4}, "Cu3": {"Vzz_1e21_V_per_m2": -21.3, "asymmetry": 0.69, "Vzz_axis": "at 86° to its shortest bond (to F)", "isotope": "63Cu", "quadrupole_coupling_size_MHz": 113, "highest_NQR_line_MHz": 61.1}, "Ga": {"Vzz_1e21_V_per_m2": -3.65, "asymmetry": 0.46, "isotope": "69Ga", "quadrupole_coupling_size_MHz": 15.1, "highest_NQR_line_MHz": 7.81}, "F1": {"Vzz_1e21_V_per_m2": 8.92, "asymmetry": 0.76}, "F2": {"Vzz_1e21_V_per_m2": -6.71, "asymmetry": 0.86}, "F3": {"Vzz_1e21_V_per_m2": -10.0, "asymmetry": 0.17}, "F4": {"Vzz_1e21_V_per_m2": -10.8, "asymmetry": 0.29}, "F5": {"Vzz_1e21_V_per_m2": -10.2, "asymmetry": 0.56}, "F6": {"Vzz_1e21_V_per_m2": -10.1, "asymmetry": 0.35}, "F7": {"Vzz_1e21_V_per_m2": 11.2, "asymmetry": 0.65}, "F8": {"Vzz_1e21_V_per_m2": 7.87, "asymmetry": 0.16}}}, "structure": {"cell": {"a": 4.651, "b": 10.126, "c": 6.109, "beta": 92.67}, "sites": [["Cu", "2a", 0.2075, 0, 0.2683], ["Cu", "2a", 0.2649, 0.2812, 0.4872], ["Cu", "2a", 0.2842, 0.5491, 0.2453], ["Ga", "2a", 0.27, 0.281, 0.9889], ["F", "2a", 0.0086, 0.2192, 0.7695], ["F", "2a", 0.0624, 0.2052, 0.2201], ["F", "2a", 0.0638, 0.446, 0.9978], ["F", "2a", 0.0775, 0.45, 0.4599], ["F", "2a", 0.4512, 0.113, 0.5107], ["F", "2a", 0.4826, 0.3508, 0.7513], ["F", "2a", 0.4849, 0.123, 0.9775], ["F", "2a", 0.4886, 0.8544, 0.7924]], "relaxed_in": "r²SCAN+U (U = 3 eV on Cu)", "starting_structure": "a calculated one from the Alexandria database"}, "ground_state": {"method": "r²SCAN+U", "program": "dft", "energy_above_hull_meV_per_atom": 67, "magnetic_order": "ferromagnetic", "kind_of_order_is_decided_in_this_method": false}, "notes_on_the_results": {"notes": ["By Löwdin's projections, Cu1's d orbitals hold 9.79 electrons, and dxy + dx²−y² − (dxz + dyz)/2 − dz² is +0.13, with z along the axis of Vzz; Cu2's d orbitals hold 9.23 electrons, and dxy + dx²−y² − (dxz + dyz)/2 − dz² is −0.67, with z along the axis of Vzz; Cu3's d orbitals hold 9.25 electrons, and dxy + dx²−y² − (dxz + dyz)/2 − dz² is −0.65, with z along the axis of Vzz. These counts move charge from anions to cations, so they compare only between sites with like neighbours, and to about 0.03 electron. A positive imbalance makes Vzz more positive, but uneven p orbitals, which aren't counted, often outweigh it.", "Where the asymmetry is near 1, Vzz's sign and axis say little.", "The remaining notes are on the crystal's structure and ground state.", "The crystal's relaxation began in space group C222 with 12 atoms in the primitive cell, and didn't keep that symmetry.", "The lowest calculated mixture of competing phases rests on the fitted energy of Cu, with which that metal's compounds are usually off by 0.1 eV for each of its atoms, and seldom by over 0.3. Alloys and other metal-rich compounds of Cu are left out in r²SCAN+U, and one of them might lower the mixture.", "The magnetic order is undecided, since an order that lay near or below parallel spins in rougher runs has no final run on this structure.", "The electrons with a U may settle in several states, and this is the lowest that a search found in this cell."]}, "run_times": {"this_property": ["r²SCAN+U single point with electric field gradients (48 atoms, 150 k-points, spin-polarised): 15 min on 16 vCPUs (AMD EPYC).", "r²SCAN+U single point (48 atoms, 150 k-points, spin-polarised): 16 min on 16 vCPUs (AMD EPYC).", "Together these used 8.5 vCPU-hours."]}}